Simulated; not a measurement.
{"formula": "Rb2CePd3F12", "space_group": "R-3m", "property": "Bader charges", "method": {"name": "r²SCAN, with Bader's analysis of the density", "program": "our DFT code", "known_error": "In our tests on over 100 crystals, our DFT code's and VASP's mean charges of an element differed by 0.01 e in the median, and by about 0.3 e at most, in perchlorates, where our DFT code's match a calculation with all the electrons."}, "notes": ["Sites are numbered by element in the order of the structure's list, and are given only where an element's atoms differ by 0.05 e or more.", "A Bader charge is not an oxidation state: in a salt it's usually smaller, and in an alloy it also counts how the atoms share the space.", "Our own script averages the atoms' charges, and gives any maximum of the density on a bond between two like atoms of a non-metal or metalloid to those atoms.", "The remaining notes are on the crystal's structure and ground state.", "In our tests on compounds of Rh, Ir, Pd, Pt or Au with oxygen or a halogen, the gap in r²SCAN was typically 30 to 50% narrower than HSE06's, which may itself be too wide."], "structure": {"cell": {"a": 6.64, "c": 24.83}, "sites": [["Rb", "6c", 0, 0, 0.3762], ["Ce", "3a", 0, 0, 0], ["Pd", "9d", 0.5, 0, 0.5], ["F", "18h", 0.1438, 0.8562, 0.2], ["F", "18h", 0.1591, 0.8409, 0.9542]], "relaxed_in": "r²SCAN", "starting_structure": "a calculated one from the Alexandria database"}, "values": {"mean_charges_e": {"Rb": 0.93, "Ce": 2.57, "Pd": 1.15, "F": -0.66}, "charges_of_unlike_sites_e": {"F1": -0.58, "F2": -0.74}, "mean_basin_volumes_Å3": {"Rb": 28.0, "Ce": 15.6, "Pd": 18.4, "F": 15.6}}, "ground_state": {"method": "r²SCAN", "program": "our DFT code", "energy_above_hull_meV_per_atom": 108, "magnetic_order": "none"}, "run_times": {"this_property": ["Our DFT code, r²SCAN single point with Bader charges (18 atoms, 196 k-points): 85 s on 4 vCPUs (Intel Xeon)."]}}